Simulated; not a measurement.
{"property": "hyperfine couplings of a paramagnetic defect, as ESR and ENDOR would see them", "host": "polar orthorhombic HfO₂", "formula": "HfO2", "defect": "a vacancy of O", "symbol": "v_O", "charge": 1, "spin_S": "1/2", "lies_on": "site 1 of O's 2 kinds (3 Hf at a mean 2.10 Å in the crystal)", "method": "Every coupling is calculated by DFT, and not measured, in the plane-wave PAW program VASP 6.6.1 (a patched build), with the tensors as in Szász, Hornos, Marsman and Gali (Phys. Rev. B 88, 075202). Each is under its method's name: the screened hybrid HSE06; DD-PBE0, an unscreened hybrid with a share of 1/ε∞ = 0.212 of exact exchange (with ε∞ from r²SCAN in our DFT code); the meta-GGA r²SCAN; or the GGA PBEsol. With less exact exchange a trapped carrier tends to spread further. The cell has 144 sites, on r²SCAN's lattice from our DFT code, with the Γ point alone, a cutoff of 400 eV and the PAW files Hf_sv and O. The starting structure and the spin came from an earlier search over sites, shapes and spins, in r²SCAN and HSE06 in our DFT code. HSE06 relaxed it at that spin, aiming at forces under 0.05 eV/Å. Each method was then made self-consistent at that one structure and spin, from HSE06's orbitals. The contact term includes VASP's perturbative term for the core's polarisation at O, which VASP finds with a GGA's potential in every method. It leaves out the frozen core's polarisation at Hf. No quadrupole coupling is given for Hf, as the field gradient there depends too much on the PAW file or on spin–orbit coupling. The calculation is scalar-relativistic, with no spin–orbit coupling, and so has no g shift and no orbital term. It has no vibrations either. Nuclear spins, moments and abundances are from EasySpin's table, after Stone (IAEA INDC(NDS)-0658 and 0650).", "lab_check": "Couplings of a host's own d metal, or of a guest like it, with spin in its d shell are hardly checked, and may be as poor as those of other transition metals. For transition-metal guests' own nuclei, the method missed its check against 28 measured couplings: HSE06's median error in a coupling's size was 39%, with 8 within 30%. DD-PBE0's was 39%, r²SCAN's 51% and PBEsol's 48%. Even the 16 d³ and d⁵ ions of V to Fe, which have little orbital moment, were all too small in size in HSE06, by 30 to 57%. The 5 d⁷ and d⁸ ions of Co, Ni and Cu, whose orbital term is left out, were all too large, by 15 to 216%. For nuclei other than transition-metal guests' own, the method passed its check against 73 measured couplings of 45 centres: HSE06's median error in a coupling's size was 7%, with 65 within 30%. DD-PBE0's was 7%, r²SCAN's 10% and PBEsol's 19%. HSE06's median error in 16 measured quadrupole couplings' sizes was 8%, and 58 of 71 centres had the point group of their source's model. Signs weren't checked, and many of the measured values were read from abstracts or from others' tables. Another 8 measured centres have no finished calculation.", "known_error": "In tests in HSE06 on a few centres, the largest coupling of the atom with the most spin changed by up to 7% in a cell twice as large (5 centres, in SiC, AlN, Si₃N₄ and HfO₂), by up to 3% with a higher cutoff and finer grids (9 centres), and by under 1% when relaxed further (10). In the first two of those tests, weaker couplings changed by up to 11% and 6%. All of those were at the Γ point. For five more centres in smaller cells of InGaZnO₄, In₂O₃ and ZnO, three of them at a mean-value point, the higher cutoff and finer grids changed none by over 4%. In narrower gaps the spin reaches further, and the errors are larger: for Se⁺ in Si, in PBEsol, 512 sites on a mesh changed the nearest Si's coupling by about 20%, and a weaker one by over a factor of two. Each PAW file was tested on a few small radicals or free ions, against all-electron X2C in PySCF in the same functional, with the coupling's operator by our own code. Each isotope below has VASP's error in a for the worst test with s-like spin, and for the worst with pure p or d spin, whose a comes from polarisation alone, where there was such a test. Those errors are percentages of the all-electron HSE06 value, and a positive one lies on the side away from zero. With p or d spin, much of r²SCAN's and PBEsol's difference from HSE06 in a is this error in the core's treatment, so b and the atoms' spins compare the functionals more fairly. The field gradients weren't tested in that way. Quadrupole couplings of B, Zn, Ga, Ge and In may be somewhat off. Searching 61 defects again, with three times the random moves, found a lower state at 7 of their 183 stable charges (4%).", "definitions": "Couplings are for H = S·A·I, with the state's whole spin S, and include the sign of the isotope's magnetic moment. The isotropic part a is the contact term. The axial part b is half of the dipolar principal value of largest size, so an axial tensor has a + 2b along its axis and a − b across it. At g = 2, 28.0 MHz splits a line by 1 mT. Vzz is the electric field gradient's principal value of largest size, and η is |Vxx − Vyy|/|Vzz|. In the methods other than HSE06, b and Vzz are from the principal values whose axes lie nearest to HSE06's. An atom's spin is the net spin, in electrons, of all the space that is nearer to it than to any other atom, so a vacancy's is shared among its neighbours. The parts by angular momentum are those within its PAW sphere, which misses much of a diffuse orbital and can take in some of a neighbour's. Places are in Å from the defect's middle. They and the axes are in the Cartesian frame of the primitive cell below. A small v is a vacancy.", "notes": ["Spin lies in the d shell of Hf. Except in high-spin d⁵ and octahedral d³, the missing orbital term can change its couplings by up to a factor of three, or even their sign.", "In the search for starts this host's cell held electrons even around isovalent Zr, so a weakly held electron may be partly the host's own."], "structure_in_HSE06": {"in_words": "A 3-fold site of O is empty.", "atoms_as_element_x_y_z_spin": ["Hf 0.92 1.79 0.75 0.25", "Hf -1.85 -1.03 0.77 0.15", "Hf 0.56 -1.04 -1.92 0.18", "O -0.71 -2.18 -0.56 0.06", "O 2.51 0.67 -0.03 0.05", "O -2.56 0.68 -0.01 0.04", "O -1.19 0.03 2.46 0.05", "O -0.67 2.62 -0.54 0.03", "O 1.89 -1.96 -0.57 0.02", "O -1.19 0.00 -2.52 0.03", "O 1.41 0.70 2.50 0.02"]}, "spin_on_all_atoms_by_element": {"HSE06": {"Hf": 0.62, "O": 0.38}, "DD-PBE0": {"Hf": 0.61, "O": 0.38}, "r²SCAN": {"Hf": 0.62, "O": 0.38}, "PBEsol": {"Hf": 0.61, "O": 0.39}}, "isotopes": {"¹⁷⁷Hf": {"I": "7/2", "γ/2π_MHz/T": 1.728, "Q_barn": 3.37, "natural_abundance_percent": 18.6, "tests_on_radicals": {"with pure d spin": "none", "with s-like spin": {"all_electron_a_in_HSE06_MHz": 511, "VASP's_error_percent": {"HSE06": 10, "r²SCAN": 10, "PBEsol": 12}}, "VASP's_error_in_b_in_HSE06_percent": -7}}, "¹⁷O": {"I": "5/2", "γ/2π_MHz/T": -5.774, "Q_barn": -0.0256, "natural_abundance_percent": 0.038, "tests_on_radicals": {"with s-like spin": {"all_electron_a_in_HSE06_MHz": -275, "VASP's_error_percent": {"HSE06": 3, "r²SCAN": 15, "PBEsol": 6}}, "with pure p spin": {"all_electron_a_in_HSE06_MHz": -58.8, "VASP's_error_percent": {"HSE06": 5, "r²SCAN": 69, "PBEsol": 19}}, "VASP's_error_in_b_in_HSE06_percent": 2}}}, "about_the_shells": "No symmetry was imposed on the runs. The approximate point group has those of the crystal's operations that keep the nearby atoms within 0.07 Å (0.2 Å in a flexible network, if its bonds match), and the main spins and their couplings within 15%, in HSE06 or on a mesh if one was run. Spins and tensors are averaged over it, since the supercell and its k-point often have less symmetry than the defect. Where they split like nuclei by more than that, the group found is too low. A shell is the nuclei of one element that lie about as far from the defect's middle and whose principal values match within about 5% of the largest, by symmetry or by chance. Its values are their mean, and its place, neighbours and axis are those of one of them. Only the defect's own atoms, those with the most spin and the most strongly coupled are given, and none that lies nearly as close to the defect's image in the next cell. The values are for one frozen structure, whose spin can be gathered on fewer atoms than ESR finds. A real centre that hops or tunnels between like distortions shows their average, and one on another of the host's sites may differ.", "approximate_point_group": "C1", "shells": [{"nucleus": "¹⁷⁷Hf", "count": 1, "role": "the one with the most spin in HSE06", "place_Å": "0.92 1.79 0.75", "neighbours": "6 O at 2.10 to 2.20 Å", "spin_on_each_atom": {"HSE06": 0.254, "DD-PBE0": 0.252, "r²SCAN": 0.254, "PBEsol": 0.238}, "spin_in_its_sphere_in_HSE06": {"s": 0.005, "p": 0.008, "d": 0.075}, "isotropic_a_MHz": {"HSE06": 195, "DD-PBE0": 195, "r²SCAN": 199, "PBEsol": 195}, "axial_b_MHz": {"HSE06": 13.6, "DD-PBE0": 13.7, "r²SCAN": 13.2, "PBEsol": 13.4}, "principal_values_in_HSE06_MHz": [222, 183, 180], "axis_of_b_in_HSE06": "0.55 0.77 0.32"}, {"nucleus": "¹⁷⁷Hf", "count": 1, "place_Å": "0.56 -1.04 -1.92", "from_the_nearest_atom_with_the_most_spin_Å": 3.9, "neighbours": "6 O at 2.03 to 2.18 Å", "spin_on_each_atom": {"HSE06": 0.183, "DD-PBE0": 0.183, "r²SCAN": 0.183, "PBEsol": 0.18}, "spin_in_its_sphere_in_HSE06": {"s": 0.003, "p": 0.005, "d": 0.07}, "isotropic_a_MHz": {"HSE06": 96.6, "DD-PBE0": 97.4, "r²SCAN": 98.6, "PBEsol": 106}, "axial_b_MHz": {"HSE06": 7.84, "DD-PBE0": 7.94, "r²SCAN": 7.45, "PBEsol": 8.01}, "principal_values_in_HSE06_MHz": [112, 89.5, 88.1], "axis_of_b_in_HSE06": "-0.09 0.68 0.72"}, {"nucleus": "¹⁷⁷Hf", "count": 1, "place_Å": "-1.85 -1.03 0.77", "from_the_nearest_atom_with_the_most_spin_Å": 3.95, "neighbours": "6 O at 2.01 to 2.22 Å", "spin_on_each_atom": {"HSE06": 0.148, "DD-PBE0": 0.147, "r²SCAN": 0.145, "PBEsol": 0.144}, "spin_in_its_sphere_in_HSE06": {"s": 0.002, "p": 0.005, "d": 0.048}, "isotropic_a_MHz": {"HSE06": 54.7, "DD-PBE0": 55.0, "r²SCAN": 54.2, "PBEsol": 60.2}, "axial_b_MHz": {"HSE06": 7.47, "DD-PBE0": 7.56, "r²SCAN": 7.26, "PBEsol": 7.7}, "principal_values_in_HSE06_MHz": [69.6, 48.1, 46.4], "axis_of_b_in_HSE06": "0.77 0.54 -0.32"}, {"nucleus": "¹⁷O", "count": 1, "place_Å": "-0.71 -2.18 -0.56", "from_the_nearest_atom_with_the_most_spin_Å": 4.49, "neighbours": "4 Hf at 2.09 to 2.34 Å", "spin_on_each_atom": {"HSE06": 0.065, "DD-PBE0": 0.065, "r²SCAN": 0.064, "PBEsol": 0.062}, "spin_in_its_sphere_in_HSE06": {"s": 0.002, "p": 0.016}, "isotropic_a_MHz": {"HSE06": -13.3, "DD-PBE0": -13.2, "r²SCAN": -15.7, "PBEsol": -11.4}, "core's_part_of_a_in_HSE06_MHz": 2.72, "axial_b_MHz": {"HSE06": -4.06, "DD-PBE0": -4.09, "r²SCAN": -4.42, "PBEsol": -3.77}, "principal_values_in_HSE06_MHz": [-21.5, -9.34, -9.22], "axis_of_b_in_HSE06": "0.48 0.82 0.32", "quadrupole_coupling_eQVzz/h_MHz": {"HSE06": 0.96, "DD-PBE0": 0.96, "r²SCAN": 1.01, "PBEsol": 0.92}, "η_in_HSE06": 0.95}, {"nucleus": "¹⁷O", "count": 2, "place_Å": "-1.19 0.03 2.46", "from_the_nearest_atom_with_the_most_spin_Å": 3.24, "neighbours": "3 Hf at 2.05 to 2.14 Å", "spin_on_each_atom": {"HSE06": 0.049, "DD-PBE0": 0.049, "r²SCAN": 0.048, "PBEsol": 0.047}, "spin_in_its_sphere_in_HSE06": {"s": 0.001, "p": 0.016}, "isotropic_a_MHz": {"HSE06": -12.5, "DD-PBE0": -12.4, "r²SCAN": -14.4, "PBEsol": -10.9}, "core's_part_of_a_in_HSE06_MHz": 2.66, "axial_b_MHz": {"HSE06": -3.63, "DD-PBE0": -3.65, "r²SCAN": -4.02, "PBEsol": -3.26}, "principal_values_in_HSE06_MHz": [-19.8, -8.98, -8.77], "axis_of_b_in_HSE06": "0.70 0.25 -0.68", "quadrupole_coupling_eQVzz/h_MHz": {"HSE06": 1.22, "DD-PBE0": 1.18, "r²SCAN": 1.09, "PBEsol": 0.98}, "η_in_HSE06": 0.68}, {"nucleus": "¹⁷⁷Hf", "count": 1, "place_Å": "-2.10 -3.33 -1.80", "from_the_nearest_atom_with_the_most_spin_Å": 6.47, "neighbours": "7 O at 2.04 to 2.26 Å", "spin_on_each_atom": {"HSE06": 0.004, "DD-PBE0": 0.004, "r²SCAN": 0.005, "PBEsol": 0.005}, "spin_in_its_sphere_in_HSE06": {"d": 0.003}, "isotropic_a_MHz": {"HSE06": 15.3, "DD-PBE0": 15.7, "r²SCAN": 15.6, "PBEsol": 18.4}, "axial_b_MHz": {"HSE06": 0.49, "DD-PBE0": 0.51, "r²SCAN": 0.5, "PBEsol": 0.52}, "principal_values_in_HSE06_MHz": [16.3, 15.0, 14.6], "axis_of_b_in_HSE06": "0.82 0.44 0.36"}, {"nucleus": "¹⁷O", "count": 1, "place_Å": "2.11 3.05 1.96", "from_the_nearest_atom_with_the_most_spin_Å": 2.12, "neighbours": "4 Hf at 2.12 to 2.29 Å", "spin_on_each_atom": {"HSE06": 0.013, "DD-PBE0": 0.013, "r²SCAN": 0.014, "PBEsol": 0.014}, "spin_in_its_sphere_in_HSE06": {"s": 0.001, "p": 0.009}, "isotropic_a_MHz": {"HSE06": -12.1, "DD-PBE0": -12.1, "r²SCAN": -13.2, "PBEsol": -12.1}, "core's_part_of_a_in_HSE06_MHz": 1.35, "axial_b_MHz": {"HSE06": -1.95, "DD-PBE0": -1.97, "r²SCAN": -2.12, "PBEsol": -1.94}, "principal_values_in_HSE06_MHz": [-16.0, -10.2, -10.1], "axis_of_b_in_HSE06": "0.65 0.44 0.62", "quadrupole_coupling_eQVzz/h_MHz": {"HSE06": -1.15, "DD-PBE0": -1.15, "r²SCAN": -1.17, "PBEsol": -1.11}, "η_in_HSE06": 0.82}, {"nucleus": "¹⁷O", "count": 1, "place_Å": "-2.56 0.68 -0.01", "from_the_nearest_atom_with_the_most_spin_Å": 3.73, "neighbours": "3 Hf at 2.01 to 2.19 Å", "spin_on_each_atom": {"HSE06": 0.038, "DD-PBE0": 0.038, "r²SCAN": 0.037, "PBEsol": 0.036}, "spin_in_its_sphere_in_HSE06": {"s": 0.001, "p": 0.009}, "isotropic_a_MHz": {"HSE06": -8.34, "DD-PBE0": -8.22, "r²SCAN": -9.49, "PBEsol": -6.91}, "core's_part_of_a_in_HSE06_MHz": 1.49, "axial_b_MHz": {"HSE06": -2.23, "DD-PBE0": -2.24, "r²SCAN": -2.57, "PBEsol": -1.95}, "principal_values_in_HSE06_MHz": [-12.8, -6.19, -6.01], "axis_of_b_in_HSE06": "0.98 0.14 -0.16", "quadrupole_coupling_eQVzz/h_MHz": {"HSE06": 1.85, "DD-PBE0": 1.81, "r²SCAN": 1.72, "PBEsol": 1.62}, "η_in_HSE06": 0.4}], "agreement_between_methods": {"about": "Each is against HSE06. The overlap is 1 − Σ|s − s′|/Σ(|s| + |s′|) over all atoms, and is 1 where their spins are the same. The counts and the mean are over the shells above that have a principal value of 5 MHz or more in HSE06, and the mean is of the changes' sizes, in the principal value whose axis lies nearest to that of HSE06's largest. DD-PBE0 has nearly HSE06's share of exact exchange in this host, so their agreement is little test.", "DD-PBE0": {"overlap_of_the_atoms'_spins": 1.0, "shells_with_the_same_sign_of_a": "8 of 8", "same_strongest_shell": true, "mean_change_in_the_largest_principal_value_percent": 1}, "r²SCAN": {"overlap_of_the_atoms'_spins": 0.99, "shells_with_the_same_sign_of_a": "8 of 8", "same_strongest_shell": true, "mean_change_in_the_largest_principal_value_percent": 7}, "PBEsol": {"overlap_of_the_atoms'_spins": 0.97, "shells_with_the_same_sign_of_a": "8 of 8", "same_strongest_shell": true, "mean_change_in_the_largest_principal_value_percent": 10}}, "host_crystal": {"space_group": "Pca2_1", "primitive_cell_Å": ["0.0000 5.0301 0.0000", "0.0000 0.0000 5.0588", "5.2461 0.0000 0.0000"], "supercell_matrix": [[-2, 1, -1], [1, -2, -1], [-1, -2, 1]], "nearest_image_Å": 12.4}, "run_times": ["a rough start in PBEsol or PBEsol+U, an HSE06 relaxation, and the couplings in HSE06 and then in the three other methods, in VASP (143 atoms): 4,510 s on 16 vCPUs (Intel Xeon)."]}